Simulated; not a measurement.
{"formula": "LiInP2O7", "space_group": "P2_1", "property": "Seebeck coefficient against doping and temperature", "of": {"carriers": "holes"}, "method": {"name": "Boltzmann equation at a constant relaxation time, on HSE06's bands with spin–orbit coupling, as our own script fitted them to its levels and r²SCAN's", "program": "The DFT code and BoltzTraP2 26.3.1", "known_error": "In our only tests with gaps over 1 eV in r²SCAN, on three oxides and TiCoSb, whose gaps reach 2.2 eV, it fell short of all 14 measured coefficients, typically by a third. Our checks add no k-points between the lines that a note describes, so a value can occasionally be off by several times what they show, above all where many bands cross near an edge, as in a supercell."}, "notes": ["Each mass is that of one parabolic band with as many holes and the same conductivity or Seebeck coefficient.", "The values without an axis are for grains of all orientations side by side. In so low a symmetry the axes are the conductivity's principal ones, which are found anew at each doping and temperature.", "While one sign of carrier conducts, the coefficient depends on how the relaxation time changes with energy, and not on its length. The second set of values has scattering in proportion to the density of states, which in doped crystals missed measurements by more, nearly always falling short, and sometimes had the wrong sign.", "Doping only moves the Fermi level in the static crystal's bands, which is crude at 10²¹ per cm³. Phonon drag and polarons are left out, and whether the crystal can be so doped or so heated isn't calculated.", "The remaining notes are on the crystal's structure and ground state.", "The gap in r²SCAN is typically 20 to 30% too narrow, by our tests."], "caution": "Some of these results are doubtful; see the notes after them.", "values": {"net_doping_per_cm3": [1e+18, 1e+19, 1e+20, 1e+21], "seebeck_coefficient_microvolt_per_K": {"300 K": [768, 570, 372, 174], "600 K": [812, 613, 415, 214], "900 K": [847, 649, 450, 252]}, "seebeck_coefficient_with_scattering_by_density_of_states_microvolt_per_K": {"300 K": [730, 531, 333, 135], "600 K": [798, 600, 402, 204], "900 K": [856, 658, 460, 265]}, "seebeck_coefficient_by_axis_microvolt_per_K": {"best conducting": {"300 K": [772, 574, 376, 178], "600 K": [816, 618, 420, 219], "900 K": [855, 656, 458, 260]}, "second": {"300 K": [759, 560, 362, 161], "600 K": [796, 598, 399, 196], "900 K": [821, 622, 424, 223]}, "third": {"300 K": [null, null, null, null], "600 K": [null, null, null, null], "900 K": [null, null, null, null]}}, "conductivity_over_relaxation_time_1e18_per_ohm_m_s": {"300 K": [0.0028, 0.028, 0.27, 2.4], "600 K": [0.0014, 0.014, 0.14, 1.3], "900 K": [0.00097, 0.0097, 0.096, 0.9]}, "conductivity_over_relaxation_time_by_axis_1e18_per_ohm_m_s": {"best conducting": {"300 K": [0.0042, 0.042, 0.42, 3.7], "600 K": [0.0022, 0.022, 0.22, 2.0], "900 K": [0.0016, 0.016, 0.16, 1.5]}, "second": {"300 K": [0.0028, 0.028, 0.27, 2.4], "600 K": [0.0013, 0.013, 0.13, 1.1], "900 K": [0.0008, 0.008, 0.079, 0.73]}, "third": {"300 K": [null, null, null, null], "600 K": [null, null, null, null], "900 K": [null, null, null, null]}}, "fermi_level_below_the_valence_band_top_eV": {"300 K": [-0.18, -0.12, -0.06, 0.0], "600 K": [-0.42, -0.3, -0.18, -0.06], "900 K": [-0.67, -0.49, -0.31, -0.13]}, "conductivity_mass_in_electron_masses": {"300 K": [10, 10, 10, 12], "600 K": [20, 20, 20, 22], "900 K": [29, 29, 29, 31]}, "seebeck_mass_in_electron_masses": {"300 K": [8.4, 8.4, 8.3, 7.6], "600 K": [5.9, 5.9, 5.8, 5.4], "900 K": [5.2, 5.1, 5.1, 4.9]}, "highest_power_factor_over_relaxation_time_1e10_W_per_m_K2_s": {"300 K": 7.4, "600 K": 5.8, "900 K": 5.7}, "doping_at_that_power_factor_per_cm3": {"300 K": 8e+20, "600 K": 1e+21, "900 K": 1e+21}, "seebeck_coefficient_at_that_power_factor_microvolt_per_K": {"300 K": 193, "600 K": 214, "900 K": 252}, "gap_of_these_bands_eV": 6.21}, "structure": {"cell": {"a": 4.915, "b": 8.461, "c": 7.098, "beta": 109.65}, "sites": [["Li", "2a", 0.1883, 0, 0.1676], ["In", "2a", 0.2165, 0.3579, 0.2326], ["P", "2a", 0.2012, 0.0706, 0.5776], ["P", "2a", 0.4039, 0.6771, 0.0314], ["O", "2a", 0.0682, 0.5444, 0.3697], ["O", "2a", 0.1377, 0.1524, 0.3766], ["O", "2a", 0.2101, 0.8226, 0.9934], ["O", "2a", 0.2336, 0.5234, 0.0047], ["O", "2a", 0.3658, 0.9183, 0.5802], ["O", "2a", 0.3915, 0.1751, 0.0885], ["O", "2a", 0.4051, 0.1939, 0.7365]], "relaxed_in": "r²SCAN", "starting_structure": "a calculated one from the Materials Project"}, "ground_state": {"method": "r²SCAN", "program": "dft", "energy_above_hull_meV_per_atom": 0, "magnetic_order": "none"}, "notes_on_the_results": {"notes": ["The holes are so heavy that they may hop rather than move in bands, which the calculation assumes.", "The bands are r²SCAN's, corrected by a fit to HSE06's own levels at 37 k-points. Near the edges the fit misses a point that is left out of it by about 1 meV, on average.", "The bands have a gap of 6.21 eV, against a gap of 5.02 eV in r²SCAN with spin–orbit coupling.", "Within 0.3 eV of their top, the valence bands have maxima at the zone-boundary point k = (0.5, 0, 0) (one valley), at the zone-boundary point k = (0, 0, 0.5) (one valley), at the zone-boundary point k = (0, 0.5, 0.5) (one valley, 0.02 eV lower), at the zone-boundary point k = (0.5, 0.5, 0) (one valley, 0.06 eV lower) and further off at other points. Here k is in the reciprocal axes of the conventional cell. Valleys with a barrier of under 15 meV between them count as one. Where two bands cross, the interpolation can make the crossing look like a valley.", "The sums count the calculated bands' states within 1.2 eV of the band edges, with BoltzTraP2's limit on the Fermi function's argument (fd._FD_XMAX) set to 60. For the second set, our script finds the mean squared velocity at each energy in bins of 0.005 meV, on up to eight randomly shifted k-meshes.", "BoltzTraP2 interpolated the bands from 450 k-points that symmetry leaves distinct, and misses further points near the edges by about 1 meV. The crystal's lattice planes lie up to 8.5 Å apart, so each k-point near a band edge was put on a line of 12 across the zone, at right angles to those planes. As a check, the sums were repeated with lines of half as many, and with a Fourier series that is smoother from one line to the next, each time with other random shifts. That changes the given tables of Seebeck coefficients and conductivities by 2% or less, with a coefficient's size taken as at least 86 μV/K and at most 500. Any that it changes by over 5%, or doesn't give, is null, as is an axis's coefficient wherever its conductivity is. So is any mass or power factor that rests on one, or itself changes by over 10%, or whose best doping isn't settled.", "The highest power factor is sought among the dopings of 10¹⁷ to 10²¹ per cm³ that give the coefficient the carriers' own sign, and leave the Fermi level within 0.5 eV of the gap. At 600 and 900 K it is still rising at one of those limits."]}, "run_times": {"this_property": ["r²SCAN+SOC single point with band energies, 5 runs (22 atoms, 40 k-points): from 29 s (bands at 4 k-points) to 84 s (bands at 81 k-points) on 16 vCPUs (Intel Xeon), summing to 4.5 min.", "Gaussian-process model of a hybrid's correction to the bands, 3 runs: 1 s each on 4 vCPUs (AMD EPYC), summing to 3 s.", "HSE06+SOC single point with band energies, 2 runs (22 atoms, 12 k-points, light settings): 4.0 min (bands at 12 k-points) and 7.8 min (bands at 18 k-points) on 16 vCPUs (Intel Xeon).", "r²SCAN+SOC single point with band energies, 3 runs (22 atoms, 40 k-points): from 98 s (bands at 108 k-points) to 2.1 min (bands at 107 k-points) on 16 vCPUs (Intel Xeon), summing to 5.4 min.", "BoltzTraP2, band interpolation and Boltzmann transport, 3 runs (22 atoms, 26 bands): from 36 s (311 irreducible k-points) to 42 s (450 irreducible k-points) on 4 vCPUs (AMD EPYC), summing to 1.9 min.", "BoltzTraP2, band interpolation and search for valleys (22 atoms, 26 bands, 134 irreducible k-points): 4 s on 4 vCPUs (AMD EPYC).", "Together these used 5.9 vCPU-hours."]}}